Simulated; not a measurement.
{"formula": "Mn3Fe", "space_group": "Cmmm", "property": "plasma frequency and Fermi velocity", "method": {"name": "r²SCAN", "program": "The DFT code and BoltzTraP2 26.3.1", "known_error": "In our tests on 28 metals, its plasma frequencies missed the measured ones by 13% in the median and were mostly too high, most of all in the magnets Fe and FeSn, at 1.7 and 2.6 times the measured."}, "notes": ["BoltzTraP2 interpolated the bands from 2052 irreducible k-points. The sums over the Fermi surface are at 300 K, without spin–orbit coupling. The plasma frequency is Drude's, unscreened. All electrons are taken to have one mean free path λ, which isn't calculated. Correlations that make electrons heavier are left out.", "These are the figures of the magnetic order that is given, and can change much with that order.", "The remaining notes are on the crystal's structure and ground state.", "r²SCAN puts the magnetic metals Cr, Fe and Co too low in energy beside many of their compounds, so one that has been made can seem unstable, most of all where that element is among its competing phases.", "r²SCAN can give a metal moments that are too large, or that the real one lacks, and can choose the wrong order.", "r²SCAN's large moments on Mn made several metals' volumes over 5% too large in our tests."], "caution": "The crystal's structure or ground state is in some doubt; see the notes after the results.", "values": {"plasma_frequency_eV": 3.14, "rms_fermi_velocity_1e5_m_per_s": 2.86, "resistivity_times_mean_free_path_1e-16_ohm_m2": 15.8, "lowest_plasma_frequency_eV": 2.53, "highest_plasma_frequency_eV": 3.9, "resistivity_times_mean_free_path_along_best_axis_1e-16_ohm_m2": 9.15, "resistivity_times_mean_free_path_along_worst_axis_1e-16_ohm_m2": 28.7}, "structure": {"cell": {"a": 5.342, "b": 7.576, "c": 2.67}, "sites": [["Mn", "2a", 0, 0, 0], ["Mn", "4f", 0.25, 0.25, 0.5], ["Fe", "2b", 0.5, 0, 0]], "relaxed_in": "r²SCAN", "starting_structure": "a calculated one from the Alexandria database"}, "ground_state": {"method": "r²SCAN", "program": "dft", "energy_above_hull_meV_per_atom": 93, "magnetic_order": "antiferromagnetic"}, "notes_on_the_results": {"notes": ["The plasma frequency is 3.90 eV along b, 2.83 along c and 2.53 along a, with a root mean square of 3.14. On their own k-mesh, these sums have 0.63 states per eV and atom at the Fermi level.", "The resistivity times λ is 9.15 × 10⁻¹⁶ Ω m² along b, 21.8 along c and 28.7 along a, with a harmonic mean of 15.8.", "The remaining notes are on the crystal's structure and ground state.", "Another structure of this formula, one built by analogy with a form of FeNi₃, in space group P4/mmm, lies 43 meV per atom below the crystal.", "In its magnetic order, a distortion shifts atoms by up to 0.06 Å, which is averaged out in the structure that is given."]}, "run_times": {"this_property": ["r²SCAN single point with band energies, 11 runs (8 atoms, 784 k-points, spin-polarised): from 16 s (bands at 132 k-points) to 34 s (bands at 405 k-points) on 16 vCPUs (AMD EPYC), summing to 4.8 min.", "BoltzTraP2, band interpolation and Boltzmann transport, 4 runs (8 atoms, 14 bands): from 6 s (132 irreducible k-points) to 35 s (2,052 irreducible k-points) on 4 vCPUs (AMD EPYC), summing to 59 s.", "Together these used 82 vCPU-minutes."]}}